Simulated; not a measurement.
{"fragment": "WCl6", "formula": "WCl6", "face": "W(110)", "about": "Part of a network of reactions for the thermal atomic layer deposition of W on itself. The slab was cut from the crystal at rev-vdW-DF2's lattice (a = 3.172 Å), and is 6.7 Å thick, with its lowest 50% of atoms held. In rev-vdW-DF2's tests of this slab with Cl, CO and an adatom, a finer k-mesh than the energies' moved an energy of adsorption by up to 0.04 eV (2.1%), a wider cell (where the site was the same) by 0.010 eV (0.5%), and more held layers by 0.02 eV (0.8%), where the percentages are of those energies' mean size.", "method": "Plane-wave PAW DFT. rev-vdW-DF2 made the structures and vibrations, from starts that learned potentials proposed, and r²SCAN+rVV10, optB88-vdW and RPBE are single points on those structures. optB88-vdW is close kin to rev-vdW-DF2, so their agreement shows little, and RPBE has no dispersion, so it binds large fragments too weakly. A star marks what is adsorbed. Each fragment is alone in its cell on a clean face, where a film that grows is crowded and rough. Energies are electronic, with no zero-point energy unless they say so. The slab is W64, with its lowest 32 atoms held, in a cell of 1.14 nm² by 25 Å, with a dipole correction. Its k-mesh is 3×3 for structures and 3×3 for energies, which are extrapolated from a Gaussian smearing of 0.2 eV. Each energy had a search for lower electronic states. rev-vdW-DF2's also tested for a magnet, and the other methods have spin only where it found one. Free molecules and solids were relaxed in rev-vdW-DF2 too, in cells and meshes of their own, and each method has one cutoff for them and the slab. Atoms count as bonded within 1.22 times the sum of their covalent radii plus 0.1 Å, and hollows of different stacking aren't told apart. Wavenumbers are with the slab held still, so by the reduced mass the stretch of a bond to one of its atoms is too low, by up to about half where that atom is much the lighter.", "search": "The learned potential PET-MAD relaxed 112 starts, which were made by bringing the free molecule down onto the face, so a form that lies behind a barrier isn't among them. It then tried 96 changes to the lowest. Another learned potential relaxed 144 more starts. DFT relaxed 5 of the proposed structures. Its metal stayed off the slab. ", "known_errors": ["Against 9 binding energies of H, O and small molecules on Ru, Rh and Ir, derived from measurements, the mean absolute error was 0.33 eV (29% of the mean size) in rev-vdW-DF2, 0.49 (43%) in r²SCAN+rVV10, 0.33 (29%) in optB88-vdW and 0.29 (25%) in RPBE. In rev-vdW-DF2, all of them were too strong. RPBE's error is mostly that of NH₃ and two alkanes, which it binds too weakly or not at all. In rev-vdW-DF2, 7 differences between them of over 0.2 eV (0.61 on average) were 25% off, and 100% had the right sign. So rev-vdW-DF2 missed our pass mark (0.2 eV and 25%, with differences under 50% off and 85% right in sign). Trends between faces are barely tested. No measured case had a halogen, a precursor or a large ligand, or was on Mo or a compound.", "In all 26 whole reactions that were checked against tabulated enthalpies (of metal halides, carbonyls and RuO₄), all four methods put the way from the gaseous precursor to the film too far uphill, by a mean 1.6 to 1.9 eV a molecule (47% to 57% of the mean size). Their spread doesn't show this error, and how it's shared among the steps is unknown.", "A random 75 early fragments were searched again, about three times as hard and from another seed. In rev-vdW-DF2 that found a state over 0.1 eV lower (3% of a mean formation energy) in 6 of them, by at most 0.8 eV. The larger ones among them had had about 50 to 65 starts on PET-MAD, where later ones have 112."], "first_starts_that_became_something_else_on_PET-MAD": {"WCl4* + 2 Cl*": 10, "WCl2* + 4 Cl*": 9, "WCl5* + Cl*": 9, "WCl3* + 3 Cl*": 9, "others": 1}, "adsorption_energy_eV": {"reaction": "WCl6(g) → WCl6*", "rev-vdW-DF2": -3.15, "r²SCAN+rVV10": -3.8, "optB88-vdW": -3.18, "RPBE": -1.64, "range": "2.16 eV, 73% of their mean size (0.65 eV without RPBE)", "signs": "agree"}, "formation_energy_eV": {"reaction": "W(solid) + 6 HCl(g) → WCl6* + 3 H2(g)", "rev-vdW-DF2": -4.42, "r²SCAN+rVV10": -4.95, "optB88-vdW": -4.86, "RPBE": -2.39, "range": "2.56 eV, 62% of their mean size (0.53 eV without RPBE)", "signs": "agree"}, "desorption": {"about": "Whole, by detailed balance with an ideal gas, assuming that every collision sticks with no barrier, on 15 sites a nm². It may react sooner. The adsorbate's atoms vibrate harmonically on a rigid slab, with imaginary modes and those under 50 cm⁻¹ raised to that, which understates the entropy of what is loosely bound.", "°C": [200, 300, 400], "rev-vdW-DF2_zero_point_change_on_adsorbing_eV": -0.0, "free_energy_of_adsorption_at_10_Pa_eV": {"rev-vdW-DF2": [-1.94, -1.7, -1.47], "r²SCAN+rVV10": [-2.59, -2.35, -2.12], "optB88-vdW": [-1.97, -1.73, -1.5], "RPBE": [-0.43, -0.19, 0.04]}, "log10_rate_constant_per_s": {"rev-vdW-DF2": [-17.0, -11.4, -7.4], "r²SCAN+rVV10": [-24.0, -17.1, -12.3], "optB88-vdW": [-17.4, -11.7, -7.7], "RPBE": [-1.0, 1.9, 3.8], "range": [23.0, 19.0, 16.1], "range_without_RPBE": [7.0, 5.7, 4.9]}}, "in_rev-vdW-DF2": {"bonded": "Cl to 2 W (×2); Cl to 1 W", "bonds_to_the_slab_Å": {"Cl2–W(s)": [2.55, 2.66], "Cl3–W(s)": [2.48], "Cl7–W(s)": [2.55, 2.66]}, "own_bonds_Å": {"W1–Cl2": 2.56, "W1–Cl3": 2.44, "W1–Cl4": 2.27, "W1–Cl5": 2.29, "W1–Cl6": 2.27, "W1–Cl7": 2.56}, "bader_charge_e": -1.23, "bader_charges_e": {"W1": 1.88, "Cl2": -0.6, "Cl3": -0.57, "Cl4": -0.44, "Cl5": -0.46, "Cl6": -0.44, "Cl7": -0.6}, "work_function_eV": {"clean": 5.02, "with_it": 5.46}, "d_band_centre_of_the_bonded_atoms_when_clean_eV": 0.0, "moment_of_the_cell_μB": 1.72, "largest_move_of_a_slab_atom_Å": 0.1, "wavenumbers_cm-1": "25 26 44 56 59 73 97 98 111 128 137 143 151 178 199 231 242 271 352 365 373", "poses_and_their_eV_above_it_on_the_structures_mesh": [["Cl to 2 W (×2); Cl to 1 W", 0.0], ["Cl to 1 W; Cl to 2 W (×2)", 0.0]], "structure_Å": "W1 0.00 0.00 3.97; Cl2 -0.78 1.65 2.18; Cl3 -1.14 -1.61 2.53; Cl4 -1.92 0.35 5.14; Cl5 1.22 1.73 4.83; Cl6 0.97 -1.69 5.14; Cl7 1.82 -0.18 2.18; W(s) -2.00 1.12 0.01; W(s) 0.78 1.11 0.10; W(s) -1.08 -1.53 0.05; W(s) 1.72 -1.51 0.01"}, "doubts": ["Some of these results are doubtful; see the notes after them."], "notes_on_the_results": {"doubts": ["In DFT 1 of its 5 starts didn't stay whole, and the lowest of those became WCl4* + 2 Cl*, so this minimum may be a high and short-lived one, whose energy is no guide to how strongly the face binds it."]}, "run_times": ["a search for a fragment's poses with the learned potential PET-MAD (71 atoms): 601 s on 16 vCPUs (AMD EPYC).", "relaxations with a learned potential, and not DFT (71 atoms): 39 s on one shared H100.", "rev-vdW-DF2 relaxation of a slab, 6 runs (64 to 71 atoms): 78 to 2,851 s each on 16 vCPUs (AMD EPYC, Intel Xeon).", "rev-vdW-DF2 single point on a slab, with a search for lower electronic states, 3 runs (64 to 71 atoms): 122 to 404 s each on 16 vCPUs (AMD EPYC, Intel Xeon).", "r²SCAN+rVV10 single point on a slab, with a search for lower electronic states, 2 runs (64 to 71 atoms): 151 to 1,499 s each on 16 vCPUs (AMD EPYC, Intel Xeon).", "optB88-vdW single point on a slab, with a search for lower electronic states, 2 runs (64 to 71 atoms): 45 to 389 s each on 16 vCPUs (AMD EPYC).", "RPBE single point on a slab, with a search for lower electronic states, 2 runs (64 to 71 atoms): 29 to 426 s each on 16 vCPUs (AMD EPYC, Intel Xeon).", "rev-vdW-DF2 force constants of an adsorbate by finite differences in the DFT code, 2 runs (71 atoms): 1,277 to 4,619 s each on 16 vCPUs (Intel Xeon)."]}